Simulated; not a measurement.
{"title": "On bare α-MoO₃(010), BBr₃ hands one Br to one Mo atom, while the rest of it bonds to an O atom", "sort": "barrier of a ligand's transfer to an oxide", "process": "A model of a step in thermal atomic layer etching. Materials and reagents are varied systematically, so this pair needn't be a known or workable etch.", "equation": "O* + BBr₃ → O–BBr₂* + Br*", "notation": "A star marks what is bound to the surface. Each gas is the one written molecule, though some would condense or form dimers, as those of Al and Ga do strongly.", "surface": "bare α-MoO₃(010). The reacting atom is one of the top Mo atoms, chosen for its low coordination. It starts with 6 O as neighbours. Only paths that hand the ligand to that atom were searched.", "series": [{"series": "On oxides, BBr₃ hands one Br to a metal atom, while the rest of it bonds to an O atom", "what_changes": "the surface", "here": "bare α-MoO₃(010)"}], "method": {"slab": "The slab was cut from the bulk crystal, with one double layer of octahedra, of which the lower Mo and two in three of their O are held. For this record DFT relaxed all but the 27 held atoms of the slab's 72 (Mo₁₈O₅₄), in a periodic cell of 11.04 by 11.71 Å at 90° (1.29 nm²) that is 22.5 Å high.", "dft": "Plane-wave PAW DFT, with a cutoff of 540 eV (around which the plane waves fade out), the Γ point alone, Gaussian smearing of 0.02 eV and a dipole correction. Each gas is one molecule in a box, at the same cutoff. Structures were converged on r²SCAN+rVV10's own forces, to 0.03 eV/Å unless a doubt says otherwise, by our optimiser, in which a learned potential only chooses the next point. Each energy is then a single point with a search for lower electronic states, magnetic ones included. The values in HSE06-D3(BJ), rev-vdW-DF2 and RPBE are such single points on r²SCAN+rVV10's structures, and not those methods' own minima or saddles. RPBE has no dispersion term, so can put a state that dispersion binds, as it does a large adsorbed molecule, far too high.", "search": "Paths were searched with the potential PET-MAD (PET-MAD-S 1.6, learned from r²SCAN without spin), with D3(BJ) added. From 24 choices of reacting atoms it relaxed 260 poses with the bonds half made, tried to climb from 36 of them to saddles, and drove the bonds from 20 other starts, and found 38 paths, repeats included. The choices were of these sorts: B goes to a terminal O of the same Mo atom; B goes to a bridging O of the same Mo atom; B goes to a terminal O that isn't bonded to that Mo atom; B goes to a bridging O that isn't bonded to that Mo atom. One of the lowest paths was then tried in DFT. Each saddle has a negative curvature in DFT, and was followed down on both sides. A lower path, or another reaction altogether, may exist. Any barrier between the gas and the path's start wasn't searched for in DFT.", "zero_point_terms": "They are harmonic, from the vibrations of 11 atoms at and around the reacting bonds, with all the others held.", "warnings": "The optimiser's points go through the program's interface for dynamics, which can warn of a trajectory's energy whenever the search jumps to an unrelated structure. A real change of electronic state at a given structure shows against its single point, and is then listed as a doubt."}, "known_errors": ["This sort of step hasn't been checked against measurements on surfaces.", "A search with twice the effort and another seed led DFT to a highest saddle or a product over 0.1 eV lower in 8 of 28 repeated cases (by up to 1.19 eV), and to another sort of outcome in 3. On bare oxides alone, it found a lower one in 4 of 7. A finer k-mesh changed 14 cases' energies by 0.003 eV on average (0.4% of their mean size), and by at most 0.01.", "Molecules and crystals passed our check of the changes between like cases, against measured or tabulated enthalpies, which include the vibrations that these energies lack. r²SCAN+rVV10's mean errors, with their shares of the enthalpies' mean size, were 0.17 eV (5%) for 19 sublimations of halides, 0.10 eV (9%) for 13 gaseous dimers and adducts, 0.31 eV (33%) for 9 gas reactions that each exchange two to four F for Cl (half of it from InF₃ alone) and 0.33 eV (35%) for 4 reactions that form gaseous acetylacetonates. In the first two groups its values mostly lie above the enthalpies. On r²SCAN+rVV10's structures the four shares were 4, 8, 50 and 52% in HSE06-D3(BJ); 11, 10, 39 and 46% in rev-vdW-DF2; 43, 42, 41 and 53% in RPBE; 4, 5, 35 and 24% in ωB97M-V.", "Energies are electronic ones, extrapolated to no smearing, with no zero-point, thermal or entropy terms and no spin–orbit coupling. They hold for this slab and coverage, and the slab's size wasn't varied for this case.", "Products in which the halogen has also taken the site of one of the surface's O weren't sought, so the series leave out the few that turned up. "], "doubts": ["The face's indices are those of the setting Pbnm. The slab is one sheet, which is too thin for a step that removes Mo.", "Some of these results are doubtful; see the notes after them."], "reacting_bonds": {"site_and_mechanism": "B goes to a terminal O of the same Mo atom", "bonds_to_form": ["Br75–Mo55", "B73–O64"], "bonds_to_break": ["B73–Br75"], "bonds_free_to_break_or_stay": ["O64–Mo55"]}, "outcome": "One saddle was found on the path.", "values": [{"quantity": "barrier", "definition": "The energy of the saddle less that of the adsorbed complex. The path itself starts 0.04 eV above the latter, and no barrier between those two was calculated.", "eV": {"r²SCAN+rVV10": 0.46, "HSE06-D3(BJ)": 0.53, "rev-vdW-DF2": 0.51, "RPBE": 0.71}, "agreement": "The slab's 3 methods with dispersion span 0.07 eV, or 15% of r²SCAN+rVV10's value.", "zero_point_term_to_add_eV": {"r²SCAN+rVV10": -0.01}}, {"quantity": "saddle's energy from the gas, for a later part of the step", "definition": "The energy of the saddle less that of the reactants apart. It's negative where the saddle lies below the gas's level.", "eV": {"r²SCAN+rVV10": 0.08, "HSE06-D3(BJ)": 0.17, "rev-vdW-DF2": 0.21, "RPBE": 1.47}, "agreement": "The slab's 3 methods with dispersion agree on the sign, and span 0.13 eV. RPBE, without dispersion, has the same sign as r²SCAN+rVV10.", "zero_point_term_to_add_eV": {"r²SCAN+rVV10": 0.01}}, {"quantity": "reverse barrier, for a part of the step", "definition": "The energy of the saddle less that of the path's end.", "eV": {"r²SCAN+rVV10": 0.19, "HSE06-D3(BJ)": 0.31, "rev-vdW-DF2": 0.19, "RPBE": 0.2}, "agreement": "The slab's 3 methods with dispersion span 0.12 eV, or 63% of r²SCAN+rVV10's value.", "zero_point_term_to_add_eV": {"r²SCAN+rVV10": -0.02}}, {"quantity": "largest rise", "definition": "Each method's own largest rise from one state to a later one, between the reactants and the products, among the states that it calculated. In r²SCAN+rVV10 it's from the adsorbed complex to the saddle.", "eV": {"r²SCAN+rVV10": 0.46, "HSE06-D3(BJ)": 0.53, "rev-vdW-DF2": 0.51, "RPBE": 1.47}, "agreement": "The slab's 3 methods with dispersion span 0.07 eV, or 15% of r²SCAN+rVV10's value.", "zero_point_term_to_add_eV": {"r²SCAN+rVV10": -0.01}}, {"quantity": "adsorption energy", "definition": "The energy of the adsorbed complex less that of the reactants apart. It's negative where the gas binds. That state is a chemically bound adduct, with B73–O64 formed. Only places near the reacting sites were searched.", "eV": {"r²SCAN+rVV10": -0.38, "HSE06-D3(BJ)": -0.36, "rev-vdW-DF2": -0.3, "RPBE": 0.75}, "agreement": "The slab's 3 methods with dispersion agree on the sign, and span 0.08 eV, or 21% of r²SCAN+rVV10's value. RPBE, without dispersion, has the opposite sign to r²SCAN+rVV10.", "zero_point_term_to_add_eV": {"r²SCAN+rVV10": 0.02}}, {"quantity": "reaction energy", "definition": "The energy of the path's end less that of the reactants apart. It's negative where the step releases energy. The product is the minimum in which this path ends, and may not be the lowest.", "eV": {"r²SCAN+rVV10": -0.11, "HSE06-D3(BJ)": -0.14, "rev-vdW-DF2": 0.02, "RPBE": 1.27}, "agreement": "The slab's 3 methods with dispersion lie on both sides of zero, and span 0.16 eV, or 145% of r²SCAN+rVV10's value. RPBE, without dispersion, has the opposite sign to r²SCAN+rVV10.", "zero_point_term_to_add_eV": {"r²SCAN+rVV10": 0.03}}], "rate_constants": {"about": "log₁₀ of rates in s⁻¹ over one saddle at one site, by harmonic transition-state theory. Each takes its method's energies, and r²SCAN+rVV10's quantum vibrations of the atoms that the zero-point terms cover, with those under 50 cm⁻¹ raised to that. The spread is that of the methods with dispersion. It isn't the whole error, since tunnelling, other paths, anharmonic motion and the other atoms' entropy are left out. None is given where a barrier is too low for the theory, or from a molecule that the method binds by under 3kT. They haven't been checked against measurements, and aren't rates of growth or etching.", "tables": [{"of": "From the gas over the saddle. It's for a free site and an ideal gas at 1 Torr, and holds while adsorbed molecules mostly desorb again. None is given where they would mostly fill the site. That saddle is only a later part's, and an earlier one may lie higher.", "rates": [{"celsius": 150, "log10_per_second": {"r²SCAN+rVV10": -1.6, "HSE06-D3(BJ)": -2.7, "rev-vdW-DF2": -3.1, "RPBE": -18.1}, "spread_in_decades": 1.5}, {"celsius": 250, "log10_per_second": {"r²SCAN+rVV10": -1.3, "HSE06-D3(BJ)": -2.1, "rev-vdW-DF2": -2.5, "RPBE": -14.6}, "spread_in_decades": 1.2}, {"celsius": 350, "log10_per_second": {"r²SCAN+rVV10": -1.0, "HSE06-D3(BJ)": -1.7, "rev-vdW-DF2": -2.1, "RPBE": -12.2}, "spread_in_decades": 1.1}]}, {"of": "From the adsorbed complex over the saddle. The molecule can desorb instead, so this doesn't rank gases by how readily they react. That saddle is only a later part's, and an earlier one may lie higher.", "rates": [{"celsius": 150, "log10_per_second": {"r²SCAN+rVV10": 6.9, "HSE06-D3(BJ)": 6.0, "rev-vdW-DF2": 6.3, "RPBE": null}, "spread_in_decades": 0.9}, {"celsius": 250, "log10_per_second": {"r²SCAN+rVV10": 7.9, "HSE06-D3(BJ)": 7.2, "rev-vdW-DF2": 7.5, "RPBE": null}, "spread_in_decades": 0.7}, {"celsius": 350, "log10_per_second": {"r²SCAN+rVV10": 8.7, "HSE06-D3(BJ)": 8.1, "rev-vdW-DF2": 8.3, "RPBE": null}, "spread_in_decades": 0.6}]}, {"of": "Backwards from the path's end over the saddle. That saddle is only a later part's, and an earlier one may lie higher.", "rates": [{"celsius": 150, "log10_per_second": {"r²SCAN+rVV10": 9.9, "HSE06-D3(BJ)": 8.5, "rev-vdW-DF2": 9.9, "RPBE": 9.8}, "spread_in_decades": 1.4}, {"celsius": 250, "log10_per_second": {"r²SCAN+rVV10": 10.3, "HSE06-D3(BJ)": 9.1, "rev-vdW-DF2": 10.3, "RPBE": 10.2}, "spread_in_decades": 1.2}, {"celsius": 350, "log10_per_second": {"r²SCAN+rVV10": 10.5, "HSE06-D3(BJ)": 9.6, "rev-vdW-DF2": 10.6, "RPBE": 10.5}, "spread_in_decades": 1.0}]}]}, "notes": ["A separate search over sites and conformers found no product of this equation alone that lies more than 0.05 eV below this path's.", "HSE06-D3(BJ)'s values are less sure, since the program warned of the surface before the step, the saddle, the path's end and the adsorbed complex (dispersion reference change).", "D3's coefficients for Mo switch near these structures, by a step of about 0.15 eV for each such atom, so HSE06-D3(BJ)'s values, and any that build on them, are less sure."], "states": {"about": "All of these are r²SCAN+rVV10's, unless a key names another method. An atom's number is its place in the cell, and a bonded neighbour is any atom within about 1.3 times the sum of the covalent radii, which at a saddle can be a mere contact. Energies count from the surface before the step, with any arriving gas far away. An imaginary wavenumber is from DFT's curvature along a direction that the optimiser's model gave, so its size is a lower limit. A slab's gap and edges are those of the whole thin slab at its k-points, surface states and underside included, so they aren't the material's own. Where a molecule has no bound empty level, its LUMO is a state of its box. The dipole is the whole cell's, and is positive where its positive end is on top.", "in_order": [{"state": "the surface before the step", "is": "a minimum", "lengths_Å": {"O64–Mo55": 1.67}, "bonded_neighbours_Å": {"Mo55": "O64 1.67, O46 1.75, O37 1.93, O43 1.94, O48 2.18, O28 2.40", "O64": "Mo55 1.67"}, "bader_charges_e": {"Mo55": 2.8, "O64": -0.71}, "gap_eV": {"r²SCAN+rVV10": 2.68, "HSE06-D3(BJ)": 3.66}, "band_edges_from_the_vacuum_eV": {"r²SCAN+rVV10": {"highest_filled": -9.24, "lowest_empty": -6.57}, "HSE06-D3(BJ)": {"highest_filled": -9.99, "lowest_empty": -6.33}}, "dipole_e_Å": 0.03}, {"state": "the arriving gas", "is": "a molecule of BBr₃", "lengths_Å": {"B73–Br75": 1.9}, "bonded_neighbours_Å": {"B73": "Br76 1.90, Br74 1.90, Br75 1.90", "Br75": "B73 1.90"}, "bader_charges_e": {"B73": 1.73, "Br75": -0.58}, "homo_lumo_gap_eV": {"r²SCAN+rVV10": 4.63, "HSE06-D3(BJ)": 5.41}}, {"state": "the adsorbed complex", "is": "a minimum off the path, the lowest that was found with the gas whole, which may lie at another site", "energy_eV": -0.38, "lengths_Å": {"B73–Br75": 2.0, "B73–O64": 1.49, "B73–Mo55": 3.22}, "bonded_neighbours_Å": {"Mo55": "O46 1.74, O64 1.75, O37 1.91, O43 1.91, O48 2.17, O28 2.23", "O64": "B73 1.49, Mo55 1.75", "B73": "O64 1.49, Br74 1.98, Br75 2.00, Br76 2.00", "Br75": "B73 2.00"}, "bader_charges_e": {"Mo55": 2.83, "O64": -1.1, "B73": 1.79, "Br75": -0.49, "sum over the atoms from the gas": 0.29}, "gap_eV": {"r²SCAN+rVV10": 0.2, "HSE06-D3(BJ)": 0.68}, "dipole_e_Å": -0.37}, {"state": "the path's start", "is": "a minimum", "energy_eV": -0.34, "lengths_Å": {"Br75–Mo55": 4.02, "B73–O64": 1.5, "B73–Br75": 2.0, "O64–Mo55": 1.75}}, {"state": "the saddle", "is": "a saddle", "energy_eV": 0.08, "lengths_Å": {"Br75–Mo55": 3.04, "B73–O64": 1.46, "B73–Br75": 2.11, "O64–Mo55": 1.81}, "angles_deg": {"B73–Br75–Mo55": 67, "O64–Mo55–Br75": 64, "Br75–B73–O64": 100, "Mo55–O64–B73": 128}, "imaginary_wavenumber_per_cm": 70, "bonded_neighbours_Å": {"Mo55": "O46 1.72, O64 1.81, O37 1.89, O43 1.99, O48 2.17, O28 2.31, Br75 3.04", "O64": "B73 1.46, Mo55 1.81", "B73": "O64 1.46, Br76 1.96, Br74 1.98, Br75 2.11", "Br75": "B73 2.11, Mo55 3.04"}, "bader_charges_e": {"Mo55": 2.8, "O64": -1.18, "B73": 1.82, "Br75": -0.45, "sum over the atoms from the gas": 0.32}, "gap_eV": {"r²SCAN+rVV10": 0.48, "HSE06-D3(BJ)": 1.08}, "dipole_e_Å": -0.22}, {"state": "the path's end", "is": "a minimum", "energy_eV": -0.11, "lengths_Å": {"Br75–Mo55": 2.52, "B73–O64": 1.35, "B73–Br75": 3.22, "O64–Mo55": 1.89}, "bonded_neighbours_Å": {"Mo55": "O46 1.71, O64 1.89, O37 1.91, O43 2.12, O48 2.12, Br75 2.52", "O64": "B73 1.35, Mo55 1.89", "B73": "O64 1.35, Br76 1.91, Br74 1.91", "Br75": "Mo55 2.52"}, "bader_charges_e": {"Mo55": 2.71, "O64": -1.33, "B73": 2.0, "Br75": -0.34, "sum over the atoms from the gas": 0.55}, "gap_eV": {"r²SCAN+rVV10": 1.23, "HSE06-D3(BJ)": 1.96}, "dipole_e_Å": 0.16}]}, "structures": {"about": "Positions in Å of the reacting groups and the atoms that hold them, with the vacuum along +z. The minima and saddles are r²SCAN+rVV10's. The slab is periodic in its plane, so two bonded atoms may be printed a cell apart.", "the path's start": "O28 0.91 0.00 8.24; O37 2.75 -0.02 10.06; O43 -0.92 -0.02 10.06; O46 0.91 1.99 10.31; O48 0.91 -1.88 10.34; Mo55 0.91 0.27 10.49; O64 0.91 0.17 12.24; B73 0.89 0.66 13.66; Br74 -0.74 1.81 13.79; Br75 2.56 1.77 13.84; Br76 0.86 -0.94 14.81", "the saddle": "O28 0.93 0.01 8.27; O37 2.75 -0.04 10.12; O43 -0.93 -0.01 9.93; O46 0.84 1.97 10.33; O48 0.92 -1.88 10.29; Mo55 0.94 0.27 10.57; O64 0.24 -0.13 12.19; B73 0.54 0.50 13.48; Br74 -0.80 1.89 13.91; Br75 2.38 1.42 13.00; Br76 0.80 -0.90 14.82", "the path's end": "O28 0.93 -0.01 8.16; O37 2.76 -0.03 10.13; O43 -0.93 0.00 9.98; O46 0.79 1.88 10.30; O48 0.93 -1.81 10.36; Mo55 1.00 0.26 10.81; O64 -0.06 -0.22 12.30; B73 -0.57 -0.07 13.54; Br74 -0.96 1.66 14.23; Br75 2.32 1.11 12.77; Br76 -0.88 -1.65 14.56"}, "notes_on_the_results": {"doubts": ["The bond B73–O64 is already made at the path's start, so the reagent is chemically bound there. No saddle was located for that bond's forming.", "In the path's start and the adsorbed complex the gap has closed, or nearly, so electrons have probably moved in a way that this functional and cell describe poorly."]}, "run_times": ["search for a molecule's low forms with the learned potential OrbMol-v2 (4 atoms): 11 s on 8 vCPUs (AMD EPYC).", "search for the step's paths with the learned potential PET-MAD and D3(BJ) (76 atoms): 3,325 s on 16 vCPUs (Intel Xeon).", "r²SCAN+rVV10 relaxation, with the learned potential PET-MAD choosing the steps, 11 runs (72 to 76 atoms): 51 to 745 s each on 16 vCPUs (AMD EPYC, Intel Xeon, Intel Xeon 6975P-C).", "r²SCAN+rVV10 single point, with a search for lower electronic states, 14 runs (72 to 76 atoms): 62 to 428 s each on 16 vCPUs (AMD EPYC, Intel Xeon, Intel Xeon Platinum 8259CL).", "r²SCAN+rVV10 relaxation of a molecule in the DFT code, with the learned potential PET-MAD choosing the steps (4 atoms): 33 s on 8 vCPUs (AMD EPYC).", "r²SCAN+rVV10 single point of a molecule in the DFT code, with a search for lower electronic states (4 atoms): 36 s on 8 vCPUs (AMD EPYC).", "r²SCAN+rVV10 search for saddles and their ends in the DFT code, with the learned potential PET-MAD choosing the steps (76 atoms): 2,237 s on 16 vCPUs (AMD EPYC).", "search for the lowest product with the learned potential PET-MAD and D3(BJ) (76 atoms): 399 s on 16 vCPUs (AMD EPYC).", "rev-vdW-DF2 single point of a molecule in the DFT code, with a search for lower electronic states (4 atoms): 14 s on 8 vCPUs (AMD EPYC).", "RPBE single point of a molecule in the DFT code, with a search for lower electronic states (4 atoms): 9 s on 8 vCPUs (AMD EPYC).", "HSE06-D3(BJ) single point of a molecule in the DFT code, with a search for lower electronic states (4 atoms): 16 s on 8 vCPUs (AMD EPYC).", "rev-vdW-DF2 single point, with a search for lower electronic states (72 atoms): 44 s on 16 vCPUs (AMD EPYC).", "RPBE single point, with a search for lower electronic states (72 atoms): 22 s on 16 vCPUs (AMD EPYC).", "HSE06-D3(BJ) single point, with a search for lower electronic states (72 atoms): 12 s on one H200.", "rev-vdW-DF2 single points on 3 structures in the DFT code, with a search for lower electronic states (76 atoms): 205 s on 16 vCPUs (Intel Xeon 6975P-C).", "RPBE single points on 3 structures in the DFT code, with a search for lower electronic states (76 atoms): 67 s on 16 vCPUs (AMD EPYC).", "HSE06-D3(BJ) single points on 3 structures in the DFT code, with a search for lower electronic states (76 atoms): 1,041 s on 16 vCPUs (Intel Xeon 6975P-C).", "r²SCAN+rVV10 force constants by finite differences in the DFT code, 4 runs (72 to 76 atoms): 241 to 874 s each on 16 vCPUs (AMD EPYC, Intel Xeon).", "r²SCAN+rVV10 force constants by finite differences in the DFT code (4 atoms): 62 s on 8 vCPUs (AMD EPYC)."]}